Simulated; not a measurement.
{"formula": "EuBe2P2", "space_group": "P-3m1", "property": "magnetic ground state among collinear orders", "method": {"name": "r²SCAN", "program": "dft", "known_error": "On compounds whose moments are Eu's in our tests, it told rightly whether a magnet has a net moment or is an antiferromagnet in 40 of 65, gave a net moment to 25 of the 51 antiferromagnets, and gave moments to all 6 that have no magnetic order. Its competing phases and elements may have used any of our builds. Put on one zero, their energies agreed within 0.13 meV per atom in nine of ten, but about one magnetic run in fifty ended in another state."}, "notes": ["The moments are spins alone, and a site's is that within a sphere whose radius is about 0.4 of its atom's shortest bond.", "The polarisation is averaged over about 0.1 eV.", "r²SCAN can make the volume of a compound of divalent Eu 5% too small.", "r²SCAN can choose the wrong magnetic order in a metal."], "caution": "Some of these results are doubtful; see the notes after them.", "values": {"magnetic_order": "ferromagnetic", "kind_of_order_is_decided_in_this_method": true, "net_moment_μB_per_formula_unit": 7.0, "magnetisation_T": 0.98, "site_moments_μB": {"Eu": 6.75}, "spin_polarisation_at_fermi_level_percent": 100, "whole_band_gap_of_the_insulating_spin_eV": 0.97, "list_of_orders": [{"order": "parallel spins", "energy_meV_per_magnetic_atom": 0}, {"order": "spins opposed in none of the Eu–Eu pairs at 3.78 Å, none at 6.54 Å and all at 6.73 Å", "energy_meV_per_magnetic_atom": 7.8}, {"order": "spins opposed in 1/3 of the Eu–Eu pairs at 3.78 Å, 2/3 at 6.54 Å and none at 6.73 Å", "energy_meV_per_magnetic_atom": 32}, {"order": "spins opposed in 2/3 of the Eu–Eu pairs at 3.78 Å, 2/3 at 6.54 Å and all at 6.73 Å", "energy_meV_per_magnetic_atom": 46}]}, "structure": {"cell": {"a": 3.778, "c": 6.729}, "sites": [["Eu", "1a", 0, 0, 0], ["Be", "2d", "1/3", "2/3", 0.3775], ["P", "2d", "1/3", "2/3", 0.7098]], "relaxed_in": "r²SCAN", "starting_structure": "a calculated one, made by putting other elements into a structure from the Materials Project or the Crystallography Open Database and relaxing it with the learned potential PET-OMat"}, "ground_state": {"method": "r²SCAN", "program": "dft", "energy_above_hull_meV_per_atom": 0}, "notes_on_the_results": {"notes": ["By their coarse meshes of k-points, the list's energies can be several meV off.", "This is the lowest state found from seven collinear starts. The list's distances and energies, per Eu, are from rougher runs with fewer k-points, on the structure relaxed from parallel spins. With the full k-points, and relaxed only where that promised a gain, the best other state lies 8.7 meV per Eu higher. The list leaves out further states, from +46 up.", "It is a half-metal, with its gap in the minority spin. r²SCAN puts europium's filled 4f states too high, which often closes a gap, and then makes its magnetic order and spin polarisation unreliable. In that functional the crystal's electrons nearly fill whole bands, so the real one may well be a semiconductor."]}}